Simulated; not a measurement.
{"formula": "CuSnO(AsO4)", "space_group": "C2/c", "property": "magnetic ground state among collinear orders", "method": {"name": "r²SCAN", "program": "dft", "known_error": "On oxides and halides that come out as metals without a U in our tests, it told rightly whether a magnet has a net moment or is an antiferromagnet in 25 of 44, and gave moments to 32 of 38 that have no magnetic order. Its competing phases and elements may have used any of our builds. Put on one zero, their energies agreed within 0.13 meV per atom in nine of ten, but about one magnetic run in fifty ended in another state."}, "notes": ["The values leave out spin–orbit coupling.", "r²SCAN binds monovalent Cu in oxides too weakly against divalent Cu and the metal, by about 0.1 eV for each Cu atom in our test against measurement. So it makes Cu₂O unstable against CuO and Cu, though the real one is stable.", "r²SCAN puts Cu's and Ag's filled d levels too high, so such a compound's gap is typically 0.8 to 1.5 eV too narrow, and can close."], "structure": {"cell": {"a": 7.63, "b": 8.387, "c": 7.572, "beta": 119.25}, "sites": [["Cu", "4e", 0, 0.3036, 0.25], ["Sn", "4a", 0, 0, 0], ["As", "4e", 0, 0.6468, 0.25], ["O", "4e", 0, 0.0764, 0.25], ["O", "8f", 0.0074, 0.2438, 0.5658], ["O", "8f", 0.1866, 0.4927, 0.85]], "relaxed_in": "r²SCAN", "starting_structure": "a calculated one from the Alexandria database"}, "values": {"magnetic_order": "none", "kind_of_order_is_decided_in_this_method": true, "net_moment_μB_per_formula_unit": 0.0}, "ground_state": {"method": "r²SCAN", "program": "dft", "energy_above_hull_meV_per_atom": 92}, "notes_on_the_results": {"notes": ["No lower state came from starting with parallel or opposed spins.", "Spin–orbit coupling takes the ground state's density of states at the Fermi level from 0.11 to 0.03 per eV per atom."]}}